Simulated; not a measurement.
{"material": "amorphous Sr₀.₆Mg₀.₄O₁ on 4H-SiC", "family": "amorphous insulators on GaN and silicon carbide", "design": {"channel": "4H-SiC", "host": "Sr", "guest": "Mg", "share": 0.4, "nitrogen": 0}, "what": "one periodic stack of amorphous Sr₀.₆Mg₀.₄O₁ and 4H-SiC(0001), with two interfaces", "formula": "Mg21Sr31C120H24O64Si120", "method": "Quenched from the melt with the learned potential PET-MAD, and partly relaxed in r²SCAN with the channel's inner planes held. The barriers use this stack's line-up, HSE06 edges for the channel, and dielectric-dependent PBE0 edges for the vibrating glass. The channel is two mirrored halves, whose backs are capped with hydrogen and face each other across a gap.", "check_against_measurements": {"summary": "Barriers for holes were compared with 18 photoemission values from three groups, mostly of simple oxides on GaN. A change of insulator within one group's values was 0.63 eV off, against 1.03 eV for predicting no change, but among the metal oxides alone it was hardly better than predicting no change. Barriers for electrons failed the same check (1.6 eV off, no better than no change), and oxynitrides, the interface's own dipole and the other properties are unchecked.", "properties": {"barrier for holes": {"bar": "missed, with an error in a change of 0.63 eV, where 0.5 was allowed and predicting no change gives 1.03", "least_change_taken_as_resolved": "0.65 eV"}}, "failed": {"barrier for electrons": "an error in a change of 1.63 eV, against a bar of 0.50 and 1.60 for predicting no change"}}, "known_limit": "Against 12 measured cases on GaN and SiC, ten of this method's conduction edges were within about 0.8 eV, as often high as low. MgO's was about 3 eV too low, and that of an oxide of Al and Ti 1.5 eV too high. So a change in the barrier for electrons between insulators was no better than predicting none.", "caveats": ["By our own rule, a cell is partly crystallised if its cations' strongest Bragg peak is over half a perfect crystal's. Glassy ones have 0.15 to 0.4 of it, and some lie between.", "The hybrid's gaps of these glasses can miss those of real films by about 2 eV either way. Silica's is 9.9 eV against a measured 8.9 (Afanas'ev and Stesmans, 2000), and MgO's barriers on GaN are 2.3 eV for holes and 0.1 for electrons, against a measured 1.2 and 2.8 (Supardan and colleagues, 2019)."], "quench_ps": 13.8, "partly_crystallised": false, "strongest_bragg_peak_of_the_cations": 0.148, "barriers_ev": {"electrons": -0.638, "holes": 2.431}, "r2scan_gap_at_one_k_point_ev": 0.977, "largest_force_left_ev_angstrom": 0.129, "structure_from_learned_potential": {"lattice_angstrom": [[9.228, 5.328, 0.0], [-9.228, 5.328, 0.0], [0.0, 0.0, 49.127]], "sites_fractional": [["Si", 0.999, 0.495, 0.5575], ["Si", 0.1628, 0.8233, 0.559], ["Si", 0.9993, 0.9971, 0.5585], ["Si", 0.1728, 0.3366, 0.5595], ["Si", 0.3323, 0.6649, 0.5596], ["Si", 0.331, 0.1625, 0.5496], ["Si", 0.5021, 0.5038, 0.5583], ["Si", 0.6665, 0.8331, 0.5593], ["Si", 0.5009, 0.0011, 0.5612], ["Si", 0.6666, 0.3283, 0.5576], ["Si", 0.8327, 0.6655, 0.5573], ["Si", 0.8341, 0.1664, 0.5586], ["C", 0.166, 0.6623, 0.5448], ["C", 0.3318, 0.9949, 0.5459], ["C", 0.1648, 0.1651, 0.5451], ["C", 0.3356, 0.501, 0.5452], ["C", 0.4996, 0.8343, 0.5467], ["C", 0.4996, 0.332, 0.5453], ["C", 0.6675, 0.6675, 0.5448], ["C", 0.8341, 0.9988, 0.5456], ["C", 0.6653, 0.1635, 0.5451], ["C", 0.8313, 0.4972, 0.5448], ["C", 0.0009, 0.8321, 0.5452], ["C", 0.003, 0.3309, 0.5452], ["Si", 0.1664, 0.6655, 0.5069], ["Si", 0.3333, 0.9979, 0.5064], ["Si", 0.1651, 0.1665, 0.506], ["Si", 0.3334, 0.501, 0.5071], ["Si", 0.5003, 0.8338, 0.5077], ["Si", 0.5007, 0.3342, 0.506], ["Si", 0.6666, 0.6675, 0.5068], ["Si", 0.8329, 0.9993, 0.5072], ["Si", 0.6667, 0.1656, 0.507], ["Si", 0.8332, 0.4995, 0.5066], ["Si", 0.9997, 0.8327, 0.5069], ["Si", 0.0008, 0.3332, 0.507], ["C", 0.1667, 0.5, 0.4939], ["C", 0.3333, 0.8333, 0.4939], ["C", 0.1667, 1.0, 0.4939], ["C", 0.3333, 0.3333, 0.4939], ["C", 0.5, 0.6667, 0.4939], ["C", 0.5, 0.1667, 0.4939], ["C", 0.6667, 0.5, 0.4939], ["C", 0.8333, 0.8333, 0.4939], ["C", 0.6667, 1.0, 0.4939], ["C", 0.8333, 0.3333, 0.4939], ["C", 0.0, 0.6667, 0.4939], ["C", 0.0, 0.1667, 0.4939], ["Si", 0.1667, 0.5, 0.4553], ["Si", 0.3333, 0.8333, 0.4553], ["Si", 0.1667, 1.0, 0.4553], ["Si", 0.3333, 0.3333, 0.4553], ["Si", 0.5, 0.6667, 0.4553], ["Si", 0.5, 0.1667, 0.4553], ["Si", 0.6667, 0.5, 0.4553], ["Si", 0.8333, 0.8333, 0.4553], ["Si", 0.6667, 1.0, 0.4553], ["Si", 0.8333, 0.3333, 0.4553], ["Si", 0.0, 0.6667, 0.4553], ["Si", 0.0, 0.1667, 0.4553], ["C", 0.1667, 0.6667, 0.4425], ["C", 0.3333, 0.0, 0.4425], ["C", 0.1667, 0.1667, 0.4425], ["C", 0.3333, 0.5, 0.4425], ["C", 0.5, 0.8333, 0.4425], ["C", 0.5, 0.3333, 0.4425], ["C", 0.6667, 0.6667, 0.4425], ["C", 0.8333, 0.0, 0.4425], ["C", 0.6667, 0.1667, 0.4425], ["C", 0.8333, 0.5, 0.4425], ["C", 0.0, 0.8333, 0.4425], ["C", 0.0, 0.3333, 0.4425], ["Si", 0.1667, 0.6667, 0.4041], ["Si", 0.3333, 0.0, 0.4041], ["Si", 0.1667, 0.1667, 0.4041], ["Si", 0.3333, 0.5, 0.4041], ["Si", 0.5, 0.8333, 0.4041], ["Si", 0.5, 0.3333, 0.4041], ["Si", 0.6667, 0.6667, 0.4041], ["Si", 0.8333, 0.0, 0.4041], ["Si", 0.6667, 0.1667, 0.4041], ["Si", 0.8333, 0.5, 0.4041], ["Si", 0.0, 0.8333, 0.4041], ["Si", 0.0, 0.3333, 0.4041], ["C", 1.0, 0.5, 0.3914], ["C", 0.1667, 0.8333, 0.3914], ["C", 0.0, 0.0, 0.3914], ["C", 0.1667, 0.3333, 0.3914], ["C", 0.3333, 0.6667, 0.3914], ["C", 0.3333, 0.1667, 0.3914], ["C", 0.5, 0.5, 0.3914], ["C", 0.6667, 0.8333, 0.3914], ["C", 0.5, 1.0, 0.3914], ["C", 0.6667, 0.3333, 0.3914], ["C", 0.8333, 0.6667, 0.3914], ["C", 0.8333, 0.1667, 0.3914], ["Si", 1.0, 0.5, 0.3528], ["Si", 0.1667, 0.8333, 0.3528], ["Si", 0.0, 0.0, 0.3528], ["Si", 0.1667, 0.3333, 0.3528], ["Si", 0.3333, 0.6667, 0.3528], ["Si", 0.3333, 0.1667, 0.3528], ["Si", 0.5, 0.5, 0.3528], ["Si", 0.6667, 0.8333, 0.3528], ["Si", 0.5, 1.0, 0.3528], ["Si", 0.6667, 0.3333, 0.3528], ["Si", 0.8333, 0.6667, 0.3528], ["Si", 0.8333, 0.1667, 0.3528], ["C", 0.1667, 0.6667, 0.34], ["C", 0.3333, 0.0, 0.34], ["C", 0.1667, 0.1667, 0.34], ["C", 0.3333, 0.5, 0.34], ["C", 0.5, 0.8333, 0.34], ["C", 0.5, 0.3333, 0.34], ["C", 0.6667, 0.6667, 0.34], ["C", 0.8333, 0.0, 0.34], ["C", 0.6667, 0.1667, 0.34], ["C", 0.8333, 0.5, 0.34], ["C", 0.0, 0.8333, 0.34], ["C", 0.0, 0.3333, 0.34], ["H", 0.1667, 0.6667, 0.3182], ["H", 0.3333, 0.0, 0.3182], ["H", 0.1667, 0.1667, 0.3182], ["H", 0.3333, 0.5, 0.3182], ["H", 0.5, 0.8333, 0.3182], ["H", 0.5, 0.3333, 0.3182], ["H", 0.6667, 0.6667, 0.3182], ["H", 0.8333, 0.0, 0.3182], ["H", 0.6667, 0.1667, 0.3182], ["H", 0.8333, 0.5, 0.3182], ["H", 0.0, 0.8333, 0.3182], ["H", 0.0, 0.3333, 0.3182], ["Si", 0.9967, 0.4988, 0.0008], ["Si", 0.1653, 0.8297, 0.0011], ["Si", 0.9997, 0.0015, 0.0002], ["Si", 0.165, 0.3318, 0.0002], ["Si", 0.3249, 0.6618, 0.9985], ["Si", 0.3344, 0.1661, 0.0006], ["Si", 0.4972, 0.5013, 0.999], ["Si", 0.6705, 0.8368, 0.9994], ["Si", 0.5008, 0.0006, 0.9985], ["Si", 0.6652, 0.3391, 0.002], ["Si", 0.8326, 0.6674, 0.0002], ["Si", 0.8351, 0.1701, 0.9994], ["C", 0.1642, 0.6648, 0.0135], ["C", 0.3338, 0.9988, 0.0125], ["C", 0.1666, 0.1657, 0.013], ["C", 0.3316, 0.4999, 0.0125], ["C", 0.4985, 0.8317, 0.011], ["C", 0.4964, 0.3352, 0.0133], ["C", 0.6654, 0.667, 0.0121], ["C", 0.8343, 0.0029, 0.0126], ["C", 0.6663, 0.1681, 0.0125], ["C", 0.8332, 0.5033, 0.0139], ["C", 0.9989, 0.834, 0.013], ["C", 0.9999, 0.3336, 0.013], ["Si", 0.1665, 0.6662, 0.0515], ["Si", 0.3338, 0.9999, 0.0511], ["Si", 0.1666, 0.1665, 0.0513], ["Si", 0.3332, 0.5002, 0.0509], ["Si", 0.4996, 0.8329, 0.0504], ["Si", 0.4989, 0.3338, 0.0515], ["Si", 0.6662, 0.6665, 0.0509], ["Si", 0.8335, 0.0006, 0.0511], ["Si", 0.6665, 0.1664, 0.051], ["Si", 0.8337, 0.501, 0.0517], ["Si", 0.9996, 0.8333, 0.0513], ["Si", 1.0, 0.3333, 0.0513], ["C", 0.1667, 0.5, 0.064], ["C", 0.3333, 0.8333, 0.064], ["C", 0.1667, 1.0, 0.064], ["C", 0.3333, 0.3333, 0.064], ["C", 0.5, 0.6667, 0.064], ["C", 0.5, 0.1667, 0.064], ["C", 0.6667, 0.5, 0.064], ["C", 0.8333, 0.8333, 0.064], ["C", 0.6667, 1.0, 0.064], ["C", 0.8333, 0.3333, 0.064], ["C", 0.0, 0.6667, 0.064], ["C", 0.0, 0.1667, 0.064], ["Si", 0.1667, 0.5, 0.1025], ["Si", 0.3333, 0.8333, 0.1025], ["Si", 0.1667, 1.0, 0.1025], ["Si", 0.3333, 0.3333, 0.1025], ["Si", 0.5, 0.6667, 0.1025], ["Si", 0.5, 0.1667, 0.1025], ["Si", 0.6667, 0.5, 0.1025], ["Si", 0.8333, 0.8333, 0.1025], ["Si", 0.6667, 1.0, 0.1025], ["Si", 0.8333, 0.3333, 0.1025], ["Si", 0.0, 0.6667, 0.1025], ["Si", 0.0, 0.1667, 0.1025], ["C", 0.1667, 0.6667, 0.1153], ["C", 0.3333, 0.0, 0.1153], ["C", 0.1667, 0.1667, 0.1153], ["C", 0.3333, 0.5, 0.1153], ["C", 0.5, 0.8333, 0.1153], ["C", 0.5, 0.3333, 0.1153], ["C", 0.6667, 0.6667, 0.1153], ["C", 0.8333, 0.0, 0.1153], ["C", 0.6667, 0.1667, 0.1153], ["C", 0.8333, 0.5, 0.1153], ["C", 0.0, 0.8333, 0.1153], ["C", 0.0, 0.3333, 0.1153], ["Si", 0.1667, 0.6667, 0.1538], ["Si", 0.3333, 0.0, 0.1538], ["Si", 0.1667, 0.1667, 0.1538], ["Si", 0.3333, 0.5, 0.1538], ["Si", 0.5, 0.8333, 0.1538], ["Si", 0.5, 0.3333, 0.1538], ["Si", 0.6667, 0.6667, 0.1538], ["Si", 0.8333, 0.0, 0.1538], ["Si", 0.6667, 0.1667, 0.1538], ["Si", 0.8333, 0.5, 0.1538], ["Si", 0.0, 0.8333, 0.1538], ["Si", 0.0, 0.3333, 0.1538], ["C", 1.0, 0.5, 0.1665], ["C", 0.1667, 0.8333, 0.1665], ["C", 0.0, 0.0, 0.1665], ["C", 0.1667, 0.3333, 0.1665], ["C", 0.3333, 0.6667, 0.1665], ["C", 0.3333, 0.1667, 0.1665], ["C", 0.5, 0.5, 0.1665], ["C", 0.6667, 0.8333, 0.1665], ["C", 0.5, 1.0, 0.1665], ["C", 0.6667, 0.3333, 0.1665], ["C", 0.8333, 0.6667, 0.1665], ["C", 0.8333, 0.1667, 0.1665], ["Si", 1.0, 0.5, 0.205], ["Si", 0.1667, 0.8333, 0.205], ["Si", 0.0, 0.0, 0.205], ["Si", 0.1667, 0.3333, 0.205], ["Si", 0.3333, 0.6667, 0.205], ["Si", 0.3333, 0.1667, 0.205], ["Si", 0.5, 0.5, 0.205], ["Si", 0.6667, 0.8333, 0.205], ["Si", 0.5, 1.0, 0.205], ["Si", 0.6667, 0.3333, 0.205], ["Si", 0.8333, 0.6667, 0.205], ["Si", 0.8333, 0.1667, 0.205], ["C", 0.1667, 0.6667, 0.2178], ["C", 0.3333, 0.0, 0.2178], ["C", 0.1667, 0.1667, 0.2178], ["C", 0.3333, 0.5, 0.2178], ["C", 0.5, 0.8333, 0.2178], ["C", 0.5, 0.3333, 0.2178], ["C", 0.6667, 0.6667, 0.2178], ["C", 0.8333, 0.0, 0.2178], ["C", 0.6667, 0.1667, 0.2178], ["C", 0.8333, 0.5, 0.2178], ["C", 0.0, 0.8333, 0.2178], ["C", 0.0, 0.3333, 0.2178], ["H", 0.1667, 0.6667, 0.2396], ["H", 0.3333, 0.0, 0.2396], ["H", 0.1667, 0.1667, 0.2396], ["H", 0.3333, 0.5, 0.2396], ["H", 0.5, 0.8333, 0.2396], ["H", 0.5, 0.3333, 0.2396], ["H", 0.6667, 0.6667, 0.2396], ["H", 0.8333, 0.0, 0.2396], ["H", 0.6667, 0.1667, 0.2396], ["H", 0.8333, 0.5, 0.2396], ["H", 0.0, 0.8333, 0.2396], ["H", 0.0, 0.3333, 0.2396], ["O", 0.8287, 0.169, 0.5911], ["O", 0.8926, 0.8414, 0.6465], ["Sr", 0.5658, 0.4626, 0.7775], ["O", 0.9842, 0.4861, 0.5903], ["O", 0.8615, 0.8698, 0.9066], ["O", 0.5685, 0.6168, 0.9005], ["Sr", 0.5176, 0.5694, 0.7018], ["Mg", 0.6777, 0.2019, 0.9535], ["O", 0.1367, 0.7864, 0.6652], ["Sr", 0.1406, 0.9376, 0.6258], ["O", 0.1537, 0.4232, 0.6641], ["O", 0.8373, 0.6725, 0.9661], ["Mg", 0.9976, 0.7842, 0.8923], ["O", 0.3342, 0.5972, 0.7335], ["O", 0.3032, 0.647, 0.9658], ["O", 0.2078, 0.1595, 0.6459], ["O", 0.0512, 0.2537, 0.7652], ["Mg", 0.1513, 0.8836, 0.7642], ["Sr", 0.1143, 0.0115, 0.6898], ["Sr", 0.5426, 0.844, 0.8086], ["Sr", 0.9707, 0.9964, 0.8376], ["O", 0.7374, 0.3671, 0.8589], ["O", 0.5111, 0.5014, 0.5908], ["Mg", 0.1669, 0.9915, 0.9523], ["Sr", 0.6979, 0.5771, 0.856], ["Mg", 0.6728, 0.8207, 0.8851], ["O", 0.1581, 0.824, 0.9677], ["Sr", 0.2126, 0.6324, 0.6924], ["O", 0.6719, 0.8276, 0.5925], ["O", 0.5891, 0.926, 0.903], ["Mg", 0.649, 0.4348, 0.6592], ["O", 0.1652, 0.3231, 0.9671], ["O", 0.7492, 0.5733, 0.6898], ["Sr", 0.4989, 0.7263, 0.9379], ["O", 0.144, 0.2449, 0.8249], ["Sr", 0.4926, 0.8691, 0.734], ["O", 0.7513, 0.1008, 0.647], ["O", 0.3283, 0.6592, 0.5923], ["O", 0.0303, 0.9465, 0.791], ["Sr", 0.4913, 0.6529, 0.6231], ["Sr", 0.2016, 0.8368, 0.8283], ["Mg", 0.1501, 0.1788, 0.7878], ["O", 0.7406, 0.5706, 0.8108], ["Sr", 0.4277, 0.0047, 0.9199], ["O", 0.6536, 0.239, 0.9155], ["Sr", 0.3758, 0.2236, 0.8352], ["O", 0.6306, 0.2844, 0.765], ["Mg", 0.8352, 0.8279, 0.6083], ["O", 0.6103, 0.1108, 0.708], ["O", 0.9884, 0.4993, 0.9679], ["O", 0.4909, 0.4985, 0.9651], ["O", 0.1916, 0.0319, 0.8596], ["O", 0.4227, 0.4627, 0.8492], ["Mg", 0.833, 0.3889, 0.8944], ["Sr", 0.8417, 0.0877, 0.9219], ["O", 0.4711, 0.0308, 0.8234], ["O", 0.7094, 0.9013, 0.8482], ["Sr", 0.0088, 0.1939, 0.6236], ["Mg", 0.1915, 0.1034, 0.8945], ["O", 0.9352, 0.0767, 0.7059], ["Mg", 0.2562, 0.4493, 0.8304], ["O", 0.9185, 0.5908, 0.9129], ["Sr", 0.662, 0.4815, 0.9319], ["O", 0.1656, 0.811, 0.5913], ["O", 0.1662, 0.9397, 0.9153], ["O", 0.0615, 0.8735, 0.7301], ["O", 0.3308, 0.162, 0.9668], ["Mg", 0.8458, 0.8363, 0.9469], ["Sr", 0.8427, 0.3097, 0.6768], ["Sr", 0.1434, 0.6102, 0.6239], ["O", 0.0024, 0.9959, 0.5919], ["Sr", 0.7586, 0.9259, 0.674], ["O", 0.6708, 0.9635, 0.7683], ["O", 0.2578, 0.6189, 0.8164], ["O", 0.6918, 0.8443, 0.9661], ["Sr", 0.1579, 0.5384, 0.7686], ["O", 0.8356, 0.1781, 0.9662], ["O", 0.7465, 0.6844, 0.7566], ["Mg", 0.9148, 0.6846, 0.6636], ["O", 0.294, 0.2954, 0.9111], ["O", 0.6616, 0.3255, 0.5909], ["Sr", 0.4493, 0.1807, 0.7287], ["O", 0.4981, 0.019, 0.5939], ["O", 0.3518, 0.2128, 0.7867], ["Sr", 0.5012, 0.0087, 0.6648], ["O", 0.9716, 0.7193, 0.8537], ["Mg", 0.4755, 0.1137, 0.7859], ["Sr", 0.129, 0.317, 0.7195], ["Sr", 0.8816, 0.9499, 0.7499], ["O", 0.8358, 0.6674, 0.5907], ["O", 0.4866, 0.4682, 0.6529], ["Sr", 0.8905, 0.6129, 0.73], ["O", 0.5813, 0.239, 0.6455], ["Mg", 0.8793, 0.7274, 0.7883], ["O", 0.3578, 0.9579, 0.7602], ["O", 0.8587, 0.5063, 0.6442], ["Sr", 0.1047, 0.4425, 0.9346], ["O", 0.9839, 0.4457, 0.7209], ["O", 0.5111, 0.0116, 0.9651], ["Mg", 0.2887, 0.3386, 0.6652], ["O", 0.6628, 0.3515, 0.9695], ["O", 0.0013, 0.9966, 0.9664], ["O", 0.4918, 0.7749, 0.6807], ["O", 0.0405, 0.685, 0.7831], ["O", 0.188, 0.3296, 0.5918], ["Mg", 0.3253, 0.3224, 0.9501], ["Sr", 0.6565, 0.1069, 0.8609], ["Mg", 0.9981, 0.6595, 0.9492], ["O", 0.3293, 0.2903, 0.7031], ["Mg", 0.6732, 0.1637, 0.6138], ["O", 0.9528, 0.3012, 0.898], ["Sr", 0.4245, 0.2808, 0.6138], ["Mg", 0.8236, 0.4959, 0.6059], ["Sr", 0.7955, 0.2119, 0.7478], ["Sr", 0.9128, 0.5031, 0.8241], ["Mg", 0.3976, 0.4552, 0.887]]}, "structure_after_r2scan": {"lattice_angstrom": [[9.228, 5.328, 0.0], [-9.228, 5.328, 0.0], [0.0, 0.0, 49.127]], "sites_fractional": [["Si", 0.0004, 0.4958, 0.5576], ["Si", 0.1629, 0.8251, 0.5585], ["Si", 0.0018, 0.9995, 0.5577], ["Si", 0.1744, 0.3372, 0.559], ["Si", 0.3338, 0.6662, 0.559], ["Si", 0.3321, 0.164, 0.5492], ["Si", 0.5029, 0.5062, 0.5581], ["Si", 0.6683, 0.8351, 0.5589], ["Si", 0.5012, 0.0027, 0.561], ["Si", 0.6676, 0.3297, 0.5575], ["Si", 0.8334, 0.6671, 0.557], ["Si", 0.8344, 0.1672, 0.5585], ["C", 0.1667, 0.6635, 0.5449], ["C", 0.3322, 0.996, 0.5458], ["C", 0.1665, 0.1666, 0.5445], ["C", 0.3363, 0.5023, 0.5449], ["C", 0.5008, 0.8359, 0.5467], ["C", 0.5005, 0.3337, 0.5454], ["C", 0.6684, 0.669, 0.5446], ["C", 0.8353, 0.0006, 0.5455], ["C", 0.6661, 0.1648, 0.5451], ["C", 0.8327, 0.4986, 0.545], ["C", 0.0013, 0.8331, 0.5449], ["C", 0.0035, 0.3316, 0.5454], ["Si", 0.1663, 0.6655, 0.5069], ["Si", 0.3332, 0.9982, 0.5062], ["Si", 0.1655, 0.1666, 0.5057], ["Si", 0.3336, 0.5012, 0.5069], ["Si", 0.5007, 0.8342, 0.5077], ["Si", 0.5006, 0.3342, 0.5059], ["Si", 0.6667, 0.6678, 0.5067], ["Si", 0.8331, 0.9996, 0.5071], ["Si", 0.6669, 0.1658, 0.507], ["Si", 0.8336, 0.4996, 0.5067], ["Si", 0.9996, 0.8327, 0.5067], ["Si", 0.001, 0.3334, 0.5071], ["C", 0.1667, 0.5, 0.4939], ["C", 0.3333, 0.8333, 0.4939], ["C", 0.1667, 1.0, 0.4939], ["C", 0.3333, 0.3333, 0.4939], ["C", 0.5, 0.6667, 0.4939], ["C", 0.5, 0.1667, 0.4939], ["C", 0.6667, 0.5, 0.4939], ["C", 0.8333, 0.8333, 0.4939], ["C", 0.6667, 1.0, 0.4939], ["C", 0.8333, 0.3333, 0.4939], ["C", 0.0, 0.6667, 0.4939], ["C", 0.0, 0.1667, 0.4939], ["Si", 0.1667, 0.5, 0.4553], ["Si", 0.3333, 0.8333, 0.4553], ["Si", 0.1667, 1.0, 0.4553], ["Si", 0.3333, 0.3333, 0.4553], ["Si", 0.5, 0.6667, 0.4553], ["Si", 0.5, 0.1667, 0.4553], ["Si", 0.6667, 0.5, 0.4553], ["Si", 0.8333, 0.8333, 0.4553], ["Si", 0.6667, 1.0, 0.4553], ["Si", 0.8333, 0.3333, 0.4553], ["Si", 0.0, 0.6667, 0.4553], ["Si", 0.0, 0.1667, 0.4553], ["C", 0.1667, 0.6667, 0.4425], ["C", 0.3333, 0.0, 0.4425], ["C", 0.1667, 0.1667, 0.4425], ["C", 0.3333, 0.5, 0.4425], ["C", 0.5, 0.8333, 0.4425], ["C", 0.5, 0.3333, 0.4425], ["C", 0.6667, 0.6667, 0.4425], ["C", 0.8333, 0.0, 0.4425], ["C", 0.6667, 0.1667, 0.4425], ["C", 0.8333, 0.5, 0.4425], ["C", 0.0, 0.8333, 0.4425], ["C", 0.0, 0.3333, 0.4425], ["Si", 0.1667, 0.6667, 0.4041], ["Si", 0.3333, 0.0, 0.4041], ["Si", 0.1667, 0.1667, 0.4041], ["Si", 0.3333, 0.5, 0.4041], ["Si", 0.5, 0.8333, 0.4041], ["Si", 0.5, 0.3333, 0.4041], ["Si", 0.6667, 0.6667, 0.4041], ["Si", 0.8333, 0.0, 0.4041], ["Si", 0.6667, 0.1667, 0.4041], ["Si", 0.8333, 0.5, 0.4041], ["Si", 0.0, 0.8333, 0.4041], ["Si", 0.0, 0.3333, 0.4041], ["C", 1.0, 0.5, 0.3914], ["C", 0.1667, 0.8333, 0.3914], ["C", 0.0, 0.0, 0.3914], ["C", 0.1667, 0.3333, 0.3914], ["C", 0.3333, 0.6667, 0.3914], ["C", 0.3333, 0.1667, 0.3914], ["C", 0.5, 0.5, 0.3914], ["C", 0.6667, 0.8333, 0.3914], ["C", 0.5, 1.0, 0.3914], ["C", 0.6667, 0.3333, 0.3914], ["C", 0.8333, 0.6667, 0.3914], ["C", 0.8333, 0.1667, 0.3914], ["Si", 1.0, 0.5, 0.3528], ["Si", 0.1667, 0.8333, 0.3528], ["Si", 0.0, 0.0, 0.3528], ["Si", 0.1667, 0.3333, 0.3528], ["Si", 0.3333, 0.6667, 0.3528], ["Si", 0.3333, 0.1667, 0.3528], ["Si", 0.5, 0.5, 0.3528], ["Si", 0.6667, 0.8333, 0.3528], ["Si", 0.5, 1.0, 0.3528], ["Si", 0.6667, 0.3333, 0.3528], ["Si", 0.8333, 0.6667, 0.3528], ["Si", 0.8333, 0.1667, 0.3528], ["C", 0.1667, 0.6667, 0.34], ["C", 0.3333, 0.0, 0.34], ["C", 0.1667, 0.1667, 0.34], ["C", 0.3333, 0.5, 0.34], ["C", 0.5, 0.8333, 0.34], ["C", 0.5, 0.3333, 0.34], ["C", 0.6667, 0.6667, 0.34], ["C", 0.8333, 0.0, 0.34], ["C", 0.6667, 0.1667, 0.34], ["C", 0.8333, 0.5, 0.34], ["C", 0.0, 0.8333, 0.34], ["C", 0.0, 0.3333, 0.34], ["H", 0.1667, 0.6667, 0.3182], ["H", 0.3333, 0.0, 0.3182], ["H", 0.1667, 0.1667, 0.3182], ["H", 0.3333, 0.5, 0.3182], ["H", 0.5, 0.8333, 0.3182], ["H", 0.5, 0.3333, 0.3182], ["H", 0.6667, 0.6667, 0.3182], ["H", 0.8333, 0.0, 0.3182], ["H", 0.6667, 0.1667, 0.3182], ["H", 0.8333, 0.5, 0.3182], ["H", 0.0, 0.8333, 0.3182], ["H", 0.0, 0.3333, 0.3182], ["Si", 0.9963, 0.4971, 0.0008], ["Si", 0.1658, 0.83, 0.0008], ["Si", 0.9992, 0.0006, 0.0005], ["Si", 0.1618, 0.331, 0.9996], ["Si", 0.3263, 0.6622, 0.9989], ["Si", 0.3354, 0.1677, 0.0003], ["Si", 0.4976, 0.5013, 0.9996], ["Si", 0.6706, 0.8354, 0.0003], ["Si", 0.5018, 0.0017, 0.9979], ["Si", 0.6654, 0.3376, 0.0014], ["Si", 0.8308, 0.6661, 0.0011], ["Si", 0.833, 0.1677, 1.0], ["C", 0.1642, 0.6647, 0.0133], ["C", 0.3341, 0.9994, 0.0119], ["C", 0.1667, 0.1665, 0.0125], ["C", 0.3298, 0.4983, 0.0123], ["C", 0.4987, 0.8324, 0.0109], ["C", 0.4976, 0.3349, 0.0132], ["C", 0.6648, 0.6663, 0.0128], ["C", 0.8344, 0.0021, 0.0131], ["C", 0.6656, 0.1674, 0.0125], ["C", 0.833, 0.5019, 0.0137], ["C", 0.9992, 0.8335, 0.013], ["C", 0.9986, 0.3324, 0.013], ["Si", 0.1663, 0.6661, 0.0514], ["Si", 0.334, 1.0, 0.0509], ["Si", 0.1667, 0.1668, 0.0511], ["Si", 0.3325, 0.4995, 0.0508], ["Si", 0.4995, 0.8332, 0.0504], ["Si", 0.4991, 0.3336, 0.0514], ["Si", 0.666, 0.6662, 0.0513], ["Si", 0.8337, 0.0006, 0.0513], ["Si", 0.6661, 0.1663, 0.051], ["Si", 0.8335, 0.5005, 0.0517], ["Si", 0.9997, 0.8333, 0.0514], ["Si", 0.9999, 0.3331, 0.0513], ["C", 0.1667, 0.5, 0.064], ["C", 0.3333, 0.8333, 0.064], ["C", 0.1667, 1.0, 0.064], ["C", 0.3333, 0.3333, 0.064], ["C", 0.5, 0.6667, 0.064], ["C", 0.5, 0.1667, 0.064], ["C", 0.6667, 0.5, 0.064], ["C", 0.8333, 0.8333, 0.064], ["C", 0.6667, 1.0, 0.064], ["C", 0.8333, 0.3333, 0.064], ["C", 0.0, 0.6667, 0.064], ["C", 0.0, 0.1667, 0.064], ["Si", 0.1667, 0.5, 0.1025], ["Si", 0.3333, 0.8333, 0.1025], ["Si", 0.1667, 1.0, 0.1025], ["Si", 0.3333, 0.3333, 0.1025], ["Si", 0.5, 0.6667, 0.1025], ["Si", 0.5, 0.1667, 0.1025], ["Si", 0.6667, 0.5, 0.1025], ["Si", 0.8333, 0.8333, 0.1025], ["Si", 0.6667, 1.0, 0.1025], ["Si", 0.8333, 0.3333, 0.1025], ["Si", 0.0, 0.6667, 0.1025], ["Si", 0.0, 0.1667, 0.1025], ["C", 0.1667, 0.6667, 0.1153], ["C", 0.3333, 0.0, 0.1153], ["C", 0.1667, 0.1667, 0.1153], ["C", 0.3333, 0.5, 0.1153], ["C", 0.5, 0.8333, 0.1153], ["C", 0.5, 0.3333, 0.1153], ["C", 0.6667, 0.6667, 0.1153], ["C", 0.8333, 0.0, 0.1153], ["C", 0.6667, 0.1667, 0.1153], ["C", 0.8333, 0.5, 0.1153], ["C", 0.0, 0.8333, 0.1153], ["C", 0.0, 0.3333, 0.1153], ["Si", 0.1667, 0.6667, 0.1538], ["Si", 0.3333, 0.0, 0.1538], ["Si", 0.1667, 0.1667, 0.1538], ["Si", 0.3333, 0.5, 0.1538], ["Si", 0.5, 0.8333, 0.1538], ["Si", 0.5, 0.3333, 0.1538], ["Si", 0.6667, 0.6667, 0.1538], ["Si", 0.8333, 0.0, 0.1538], ["Si", 0.6667, 0.1667, 0.1538], ["Si", 0.8333, 0.5, 0.1538], ["Si", 0.0, 0.8333, 0.1538], ["Si", 0.0, 0.3333, 0.1538], ["C", 1.0, 0.5, 0.1665], ["C", 0.1667, 0.8333, 0.1665], ["C", 0.0, 0.0, 0.1665], ["C", 0.1667, 0.3333, 0.1665], ["C", 0.3333, 0.6667, 0.1665], ["C", 0.3333, 0.1667, 0.1665], ["C", 0.5, 0.5, 0.1665], ["C", 0.6667, 0.8333, 0.1665], ["C", 0.5, 1.0, 0.1665], ["C", 0.6667, 0.3333, 0.1665], ["C", 0.8333, 0.6667, 0.1665], ["C", 0.8333, 0.1667, 0.1665], ["Si", 1.0, 0.5, 0.205], ["Si", 0.1667, 0.8333, 0.205], ["Si", 0.0, 0.0, 0.205], ["Si", 0.1667, 0.3333, 0.205], ["Si", 0.3333, 0.6667, 0.205], ["Si", 0.3333, 0.1667, 0.205], ["Si", 0.5, 0.5, 0.205], ["Si", 0.6667, 0.8333, 0.205], ["Si", 0.5, 1.0, 0.205], ["Si", 0.6667, 0.3333, 0.205], ["Si", 0.8333, 0.6667, 0.205], ["Si", 0.8333, 0.1667, 0.205], ["C", 0.1667, 0.6667, 0.2178], ["C", 0.3333, 0.0, 0.2178], ["C", 0.1667, 0.1667, 0.2178], ["C", 0.3333, 0.5, 0.2178], ["C", 0.5, 0.8333, 0.2178], ["C", 0.5, 0.3333, 0.2178], ["C", 0.6667, 0.6667, 0.2178], ["C", 0.8333, 0.0, 0.2178], ["C", 0.6667, 0.1667, 0.2178], ["C", 0.8333, 0.5, 0.2178], ["C", 0.0, 0.8333, 0.2178], ["C", 0.0, 0.3333, 0.2178], ["H", 0.1667, 0.6667, 0.2396], ["H", 0.3333, 0.0, 0.2396], ["H", 0.1667, 0.1667, 0.2396], ["H", 0.3333, 0.5, 0.2396], ["H", 0.5, 0.8333, 0.2396], ["H", 0.5, 0.3333, 0.2396], ["H", 0.6667, 0.6667, 0.2396], ["H", 0.8333, 0.0, 0.2396], ["H", 0.6667, 0.1667, 0.2396], ["H", 0.8333, 0.5, 0.2396], ["H", 0.0, 0.8333, 0.2396], ["H", 0.0, 0.3333, 0.2396], ["O", 0.8276, 0.1687, 0.5912], ["O", 0.9066, 0.8628, 0.6452], ["Sr", 0.5865, 0.4791, 0.7752], ["O", 0.9872, 0.4874, 0.5906], ["O", 0.8767, 0.8898, 0.9088], ["O", 0.5813, 0.6504, 0.9038], ["Sr", 0.5302, 0.5876, 0.7024], ["Mg", 0.6919, 0.2079, 0.951], ["O", 0.1427, 0.8021, 0.6652], ["Sr", 0.1574, 0.9562, 0.6248], ["O", 0.159, 0.4391, 0.6644], ["O", 0.8332, 0.6703, 0.9669], ["Mg", 0.0083, 0.8074, 0.895], ["O", 0.3339, 0.6084, 0.7345], ["O", 0.3083, 0.6506, 0.9659], ["O", 0.216, 0.1757, 0.6462], ["O", 0.0679, 0.2638, 0.7655], ["Mg", 0.1672, 0.8946, 0.769], ["Sr", 0.1254, 0.0315, 0.6886], ["Sr", 0.5947, 0.8958, 0.8114], ["Sr", 0.0054, 0.004, 0.8398], ["O", 0.759, 0.4118, 0.8611], ["O", 0.5136, 0.5091, 0.5907], ["Mg", 0.1696, 0.9942, 0.9524], ["Sr", 0.716, 0.6278, 0.8559], ["Mg", 0.6962, 0.8554, 0.8886], ["O", 0.1581, 0.8247, 0.9672], ["Sr", 0.232, 0.6554, 0.692], ["O", 0.6776, 0.8334, 0.5922], ["O", 0.5923, 0.9523, 0.9014], ["Mg", 0.6592, 0.4499, 0.6603], ["O", 0.1553, 0.3218, 0.9657], ["O", 0.7665, 0.6054, 0.6891], ["Sr", 0.5083, 0.7793, 0.9393], ["O", 0.1666, 0.2576, 0.8265], ["Sr", 0.4874, 0.8759, 0.7401], ["O", 0.7583, 0.1157, 0.6484], ["O", 0.3312, 0.6619, 0.5919], ["O", 0.0409, 0.9582, 0.7915], ["Sr", 0.4984, 0.665, 0.6224], ["Sr", 0.2555, 0.8739, 0.831], ["Mg", 0.1667, 0.1929, 0.7895], ["O", 0.7451, 0.5949, 0.8108], ["Sr", 0.4377, 0.0356, 0.9188], ["O", 0.6537, 0.265, 0.9145], ["Sr", 0.4241, 0.2726, 0.835], ["O", 0.6333, 0.29, 0.7657], ["Mg", 0.8435, 0.835, 0.6072], ["O", 0.5683, 0.0968, 0.7139], ["O", 0.9895, 0.4954, 0.9677], ["O", 0.4916, 0.4992, 0.966], ["O", 0.2581, 0.0729, 0.8591], ["O", 0.4331, 0.4959, 0.851], ["Mg", 0.8459, 0.4207, 0.8968], ["Sr", 0.9411, 0.1326, 0.9294], ["O", 0.5251, 0.0717, 0.8272], ["O", 0.7443, 0.9092, 0.8502], ["Sr", 0.0119, 0.1947, 0.622], ["Mg", 0.2335, 0.1385, 0.8928], ["O", 0.943, 0.0882, 0.7059], ["Mg", 0.2507, 0.458, 0.8344], ["O", 0.9356, 0.6164, 0.9142], ["Sr", 0.6576, 0.4895, 0.9335], ["O", 0.1632, 0.8145, 0.5911], ["O", 0.1817, 0.9711, 0.9143], ["O", 0.1485, 0.936, 0.7314], ["O", 0.3318, 0.1672, 0.9662], ["Mg", 0.8404, 0.8321, 0.9477], ["Sr", 0.8844, 0.3431, 0.6729], ["Sr", 0.1514, 0.6278, 0.6224], ["O", 0.0101, 0.002, 0.5911], ["Sr", 0.7652, 0.9345, 0.6737], ["O", 0.6933, 0.991, 0.7686], ["O", 0.2078, 0.6045, 0.8223], ["O", 0.6938, 0.8426, 0.9673], ["Sr", 0.1581, 0.5483, 0.7714], ["O", 0.8334, 0.1713, 0.9668], ["O", 0.7677, 0.7089, 0.7539], ["Mg", 0.9242, 0.7035, 0.6617], ["O", 0.3022, 0.3223, 0.9113], ["O", 0.6632, 0.3285, 0.5909], ["Sr", 0.4088, 0.172, 0.7339], ["O", 0.4966, 0.0221, 0.5938], ["O", 0.3662, 0.2211, 0.7864], ["Sr", 0.5104, 0.0298, 0.6684], ["O", 0.9972, 0.7692, 0.855], ["Mg", 0.4994, 0.1279, 0.7894], ["Sr", 0.1363, 0.3367, 0.7202], ["Sr", 0.9026, 0.985, 0.7514], ["O", 0.8366, 0.6697, 0.5904], ["O", 0.4969, 0.4851, 0.6537], ["Sr", 0.9273, 0.6536, 0.7282], ["O", 0.5884, 0.2535, 0.6462], ["Mg", 0.8857, 0.7428, 0.7872], ["O", 0.3608, 0.928, 0.7775], ["O", 0.8673, 0.5221, 0.6436], ["Sr", 0.1322, 0.4814, 0.9344], ["O", 0.9861, 0.4599, 0.7191], ["O", 0.515, 0.0129, 0.964], ["Mg", 0.2969, 0.3565, 0.6653], ["O", 0.6654, 0.3478, 0.9688], ["O", 0.0016, 0.9963, 0.9664], ["O", 0.4992, 0.7863, 0.6806], ["O", 0.0306, 0.6855, 0.7785], ["O", 0.1924, 0.3284, 0.5912], ["Mg", 0.3261, 0.3313, 0.9509], ["Sr", 0.6973, 0.1505, 0.8669], ["Mg", 0.9928, 0.6577, 0.9516], ["O", 0.3346, 0.3092, 0.7037], ["Mg", 0.6728, 0.1661, 0.6138], ["O", 0.9547, 0.3185, 0.9009], ["Sr", 0.433, 0.2953, 0.6142], ["Mg", 0.8262, 0.4994, 0.6054], ["Sr", 0.7874, 0.2278, 0.7442], ["Sr", 0.9404, 0.5477, 0.8276], ["Mg", 0.4168, 0.49, 0.8889]]}, "definitions": "The barrier for holes is the channel's valence edge less the insulator's, and that for electrons is the insulator's conduction edge less the channel's. By our own rule, the glass's valence edge passes over one filled level for every 20 anions, which in oxides usually puts it 0.2 to 0.7 eV under the highest, and with nitrogen can put it further. Its conduction edge passes over up to as many empty levels that are spread over fewer than ten atoms.", "run_times": ["r²SCAN and HSE06 on the channel's crystal (8 atoms): 8 s on 16 vCPUs (Intel Xeon).", "melt, quench and vibrations of the glass with PET-MAD, 6 runs (110 atoms): 2,054 to 2,183 s each on 4 vCPUs (AMD EPYC).", "r²SCAN relaxation of the glass in the DFT code, 6 runs (110 atoms): 175 to 475 s each on 16 vCPUs (Intel Xeon).", "levels of the glass in the DFT code, once with HSE06 and twice with dielectric-dependent PBE0, 6 runs (110 atoms): 543 to 768 s each on 16 vCPUs (Intel Xeon).", "melt and quench of the insulator on the channel with PET-MAD, 10 runs (284 atoms): 494 to 1,545 s each on 16 vCPUs (AMD EPYC, Intel Xeon).", "r²SCAN relaxation of the stack in the DFT code, 10 runs (380 atoms): 333 to 2,062 s each on 16 vCPUs (Intel Xeon)."]}